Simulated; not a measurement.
{"property": "energy of a planar fault", "host": "BeO", "host_structure": "wurtzite", "fault": "inversion domain boundary of the type IDB* on (1 0 -1 0)", "condition": "−3% of normal strain", "series": ["The inversion domain boundary of the type IDB* on (1 0 -1 0) in wurtzite BeO, by normal strain"], "definition": "The energy is the excess over the perfect crystal, for each unit of the fault's area. The two elements change places across the boundary, and one side is shifted by c/2, so that as built no like atoms bond. The strain lies along the normal, with the plane's lattice held, and the crystal free to shear. Every functional's energy is at r²SCAN's constant normal stress, and counts the work done against that, which is most of the strain's effect, so their agreement on it says little.", "method": "r²SCAN, with plane waves and PAW, in a periodic cell of 104 atoms with no vacuum, and two boundaries in its 59 Å. Its structure was searched for in the unstrained neutral crystal. The learned potential PET-MAD relaxed 4 shaken starts, and 4 in cells doubled in the plane. r²SCAN relaxed the ideal structure, the potential's lowest and a shake of the best, with the atoms and the cell's third vector free. No atom was added or removed. The best was then shaken and relaxed again with the normal strain, so a quite different form that this favours would be missed. The plane waves faded out smoothly about a cutoff of 540 eV, with Gaussian smearing of 0.01 eV, and energies are taken to zero width. It was relaxed on 10×6×1 k-points, and its energy is on 17×11×1. The DFT code's search for lower electronic states ran on each final structure, and included magnetic ones. HSE06, PBEsol and LDA repeated it as single points on r²SCAN's structures, at 510, 510 and 510 eV. The structures were scaled by 1.000 for PBEsol and 0.990 for LDA, which brings the pure host to that functional's own volume. HSE06 took the coarser mesh, and its energies add r²SCAN's change from that to the finer one. TASK gave band edges alone. There is no spin–orbit coupling, and no vibration or temperature. Neighbours are listed out to 2.00 Å, or to 1.22 times the nearest one's distance if that is more.", "known_errors": "Boundaries of this sort haven't been checked against measurements. Cells half as long again moved 14 faults' energies by 1.2 mJ/m² (0.5%) on average, and at most by 9 (2.5%). A search with about three times the starts changed none of 19 boundaries drawn at random. The effect of strain or of carriers hasn't been checked against measurements.", "fault_energy_mJ_per_m2": {"r2SCAN": 242, "HSE06": 223, "PBEsol": 252, "LDA": 281}, "agreement": "The methods agree on the sign. They span 58, or 23% of their mean size.", "band_edges": {"about": "These are one-electron levels of the repeated cell, with no exciton. Each shift is from the perfect crystal's edge, aligned by the atoms' potentials midway between faults, and a narrowing over the gap means that the bands overlap. r²SCAN looked for the edges at the crystal's valleys and along lines of the plane's zone, and the other functionals took its best k-points, which are in the cell's first two reciprocal vectors. A share is a level's within 4 Å of a fault's middle, where 31% of the atoms lie. A level that the fault binds weakly or repels depends on the faults' spacing. A shift away from the gap comes from the repetition, and a lone fault has none. Against 12 measured falls of an exciton's energy at stacking faults, HSE06's narrowing had a median error of 23% (0.03 eV). It was within 15% for six of seven faults in 4H-SiC and 78% too large for the (4,1) fault, and 31 to 52% too small in GaN, ZnO and GaAs. Other boundaries' levels weren't checked. Cells half as long again moved five narrowings by 0.02 eV (14%) on average, and more than doubled 3C-SiC's, which is polar.", "HSE06": {"perfect_gap_eV": 9.79, "narrowing_eV": -0.001, "last_filled_level": {"shift_eV": -0.006, "share_near_a_fault": 0.32, "k_in_the_plane": [0.0, 0.0]}, "first_empty_level": {"shift_eV": -0.005, "share_near_a_fault": 0.33, "k_in_the_plane": [0.0, 0.0]}}, "r2SCAN": {"perfect_gap_eV": 8.769, "narrowing_eV": 0.001, "last_filled_level": {"shift_eV": -0.006, "share_near_a_fault": 0.32, "k_in_the_plane": [0.0, 0.0]}, "first_empty_level": {"shift_eV": -0.006, "share_near_a_fault": 0.35, "k_in_the_plane": [0.0, 0.0]}}, "TASK": {"perfect_gap_eV": 10.13, "narrowing_eV": -0.009, "last_filled_level": {"shift_eV": -0.008, "share_near_a_fault": 0.3, "k_in_the_plane": [0.0, 0.0]}, "first_empty_level": {"shift_eV": 0.001, "share_near_a_fault": 0.31, "k_in_the_plane": [0.0, 0.0]}}, "agreement_on_the_narrowing": "Every method is within 0.01 of zero."}, "at_the_fault_r2SCAN": {"energy_for_each_cell_of_the_plane_meV": 177.6, "area_of_that_cell_ang2": 11.76, "on_the_coarser_mesh_mJ_per_m2": 242, "expansion_along_the_normal_ang": 0.014, "nearest_inequivalent_atoms": [{"element": "O", "height_ang": -5.29, "neighbours_ang": "1 Be at 1.616, 2 Be at 1.627, 1 Be at 1.643", "bader_charge_e": -1.76}, {"element": "Be", "height_ang": -5.28, "neighbours_ang": "1 O at 1.616, 2 O at 1.628, 1 O at 1.643", "bader_charge_e": 1.75}, {"element": "Be", "height_ang": -3.77, "neighbours_ang": "1 O at 1.616, 2 O at 1.626, 1 O at 1.646", "bader_charge_e": 1.75}, {"element": "O", "height_ang": -3.76, "neighbours_ang": "1 Be at 1.616, 2 Be at 1.626, 1 Be at 1.646", "bader_charge_e": -1.76}, {"element": "O", "height_ang": -3.04, "neighbours_ang": "3 Be at 1.626, 1 Be at 1.641", "bader_charge_e": -1.75}, {"element": "Be", "height_ang": -3.03, "neighbours_ang": "3 O at 1.626, 1 O at 1.641", "bader_charge_e": 1.76}, {"element": "Be", "height_ang": -1.5, "neighbours_ang": "2 O at 1.611, 1 O at 1.626, 1 O at 1.633", "bader_charge_e": 1.76}, {"element": "O", "height_ang": -1.5, "neighbours_ang": "2 Be at 1.611, 1 Be at 1.625, 1 Be at 1.633", "bader_charge_e": -1.76}, {"element": "Be", "height_ang": -0.8, "neighbours_ang": "1 O at 1.606, 2 O at 1.611, 1 O at 1.658", "bader_charge_e": 1.75}, {"element": "O", "height_ang": -0.8, "neighbours_ang": "1 Be at 1.606, 2 Be at 1.611, 1 Be at 1.658", "bader_charge_e": -1.75}]}, "perfect_crystal_r2SCAN": {"space_group": "P6_3mc (186)", "unstrained_cell_to_which_the_indices_refer": {"a_ang": 2.691, "b_ang": 2.691, "c_ang": 4.371, "alpha": 90.0, "beta": 90.0, "gamma": 120.0}, "bulk_modulus_at_fixed_shape_and_sites_GPa": 225, "unstrained_gap_eV": 8.56, "stress_xx_yy_zz_GPa_tension_positive": [-4.4, -2.6, -14.7], "atoms": [{"element": "Be", "neighbours_ang": "1 O at 1.615, 2 O at 1.628, 1 O at 1.644", "bader_charge_e": 1.75}, {"element": "O", "neighbours_ang": "1 Be at 1.615, 2 Be at 1.628, 1 Be at 1.644", "bader_charge_e": -1.76}]}, "structure_r2SCAN": {"space_group": "Pnnm (58)", "cell_ang": [[2.691, 0.0, 0.0], [0.0, 4.371, 0.0], [0.0, 0.0, 58.8]], "atoms_ang": ["Be -0.001 -0.083 0.742", "O -0.001 2.644 0.752", "Be 1.344 2.103 1.492", "O 1.344 0.459 1.482", "Be 1.344 -0.083 3.003", "O 1.344 2.644 3.013", "Be -0.001 2.103 3.752", "O -0.001 0.459 3.742", "Be -0.001 -0.083 5.263", "O -0.001 2.644 5.273", "Be 1.344 2.103 6.013", "O 1.344 0.459 6.002", "Be 1.344 -0.083 7.523", "O 1.344 2.644 7.534", "Be -0.001 2.102 8.273", "O -0.001 0.459 8.262", "Be -0.001 -0.081 9.784", "O -0.001 2.644 9.795", "Be 1.344 2.100 10.529", "O 1.344 0.459 10.520", "Be 1.344 -0.085 12.053", "O 1.344 2.652 12.058", "Be -0.001 2.114 12.760", "O -0.001 0.456 12.754", "O -0.001 2.268 14.359", "Be -0.001 0.610 14.353", "O 1.344 0.071 15.055", "Be 1.344 2.809 15.060", "O 1.344 2.265 16.593", "Be 1.344 0.623 16.584", "O -0.001 0.080 17.318", "Be -0.001 2.805 17.329", "O -0.001 2.265 18.851", "Be -0.001 0.621 18.840", "O 1.344 0.079 19.579", "Be 1.344 2.806 19.590", "O 1.344 2.265 21.111", "Be 1.344 0.621 21.100", "O -0.001 0.079 21.840", "Be -0.001 2.806 21.850", "O -0.001 2.265 23.371", "Be -0.001 0.621 23.361", "O 1.344 0.079 24.100", "Be 1.344 2.806 24.110", "O 1.344 2.264 25.631", "Be 1.344 0.621 25.621", "O -0.001 0.079 26.361", "Be -0.001 2.806 26.371", "O -0.001 2.265 27.892", "Be -0.001 0.621 27.882", "O 1.344 0.079 28.621", "Be 1.344 2.806 28.631", "O 1.344 2.265 30.152", "Be 1.344 0.621 30.142", "O -0.001 0.079 30.882", "Be -0.001 2.806 30.892", "O -0.001 2.265 32.413", "Be -0.001 0.621 32.403", "O 1.344 0.079 33.142", "Be 1.344 2.806 33.152", "O 1.344 2.265 34.673", "Be 1.344 0.621 34.663", "O -0.001 0.079 35.402", "Be -0.001 2.806 35.413", "O -0.001 2.265 36.934", "Be -0.001 0.621 36.923", "O 1.344 0.079 37.662", "Be 1.344 2.807 37.673", "O 1.344 2.265 39.195", "Be 1.344 0.619 39.184", "O -0.001 0.079 39.920", "Be -0.001 2.809 39.929", "O -0.001 2.256 41.458", "Be -0.001 0.623 41.453", "O 1.344 0.082 42.154", "Be 1.344 2.795 42.160", "Be 1.344 -0.072 43.753", "O 1.344 2.641 43.759", "Be -0.001 2.100 44.460", "O -0.001 0.467 44.455", "Be -0.001 -0.085 45.984", "O -0.001 2.644 45.993", "Be 1.344 2.104 46.729", "O 1.344 0.459 46.718", "Be 1.344 -0.083 48.240", "O 1.344 2.644 48.251", "Be -0.001 2.103 48.990", "O -0.001 0.459 48.979", "Be -0.001 -0.083 50.500", "O -0.001 2.644 50.511", "Be 1.344 2.103 51.250", "O 1.344 0.459 51.240", "Be 1.344 -0.083 52.761", "O 1.344 2.644 52.771", "Be -0.001 2.103 53.510", "O -0.001 0.459 53.500", "Be -0.001 -0.083 55.021", "O -0.001 2.644 55.031", "Be 1.344 2.103 55.771", "O 1.344 0.459 55.761", "Be 1.344 -0.083 57.282", "O 1.344 2.644 57.292", "Be -0.001 2.103 58.031", "O -0.001 0.459 58.021"]}, "run_times": ["r²SCAN relaxation of the perfect crystal, in the DFT code (4 atoms): 10 s on 8 vCPUs (AMD EPYC).", "a search of a boundary's structures on the learned potential PET-MAD (104 atoms): 122 s on 16 vCPUs (AMD EPYC).", "r²SCAN relaxation of a fault, with single points of it and of the perfect crystal, in the DFT code (104 atoms): 1,794 s on 16 vCPUs (Intel Xeon).", "r²SCAN relaxation of a fault under its strain or carriers, with single points of it and of the perfect crystal, in the DFT code (104 atoms): 937 s on 16 vCPUs (AMD EPYC).", "HSE06 single points on r²SCAN's structures, in the DFT code (104 atoms): 417 s on 32 vCPUs (AMD EPYC).", "PBEsol search for the perfect crystal's volume, in the DFT code (4 atoms): 4 s on 8 vCPUs (AMD EPYC).", "PBEsol single points on r²SCAN's structures, in the DFT code, 2 runs (104 atoms): 52 to 132 s each on 16 vCPUs (AMD EPYC).", "LDA search for the perfect crystal's volume, in the DFT code (4 atoms): 4 s on 8 vCPUs (AMD EPYC).", "LDA single points on r²SCAN's structures, in the DFT code, 2 runs (104 atoms): 59 to 128 s each on 16 vCPUs (Intel Xeon).", "TASK single points on r²SCAN's structures, in the DFT code, 2 runs (104 atoms): 133 to 206 s each on 16 vCPUs (Intel Xeon)."]}